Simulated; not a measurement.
{"series": "Wet etching of GeH₂(GeH₃)–OH, with 3 further water molecules", "what_changes": "the etchant", "about": "These values are gathered from the members' own records, and the series may have further members that aren't given here. A pair of members is compared in the methods that have both. The methods disagree on it if two put it in opposite orders, each by more than any stated margin, and it's otherwise too close to tell if one is within that margin. Signs are counted likewise. A percentage is null where the mean size is within the margin. Agreement between methods doesn't show that they're right.", "quantities": [{"quantity": "the free-energy barrier at 25 °C, in kJ/mol, as the largest rise from the separate reactants, their complex or an intermediate", "methods_and_checks": ["Each cluster is a free molecule, whose name gives the bond that breaks after a dash, or as atoms 1 and 2 of its SMILES, and one step's rate isn't a film's etch rate. The functionals' values are def2-TZVPD single points by PySCF 2.15.1, in SMD water unless another continuum is named, on B3LYP-D4's structures, which a learned potential proposed, and with B3LYP-D4's vibrations. Any CCSD(T) is Psi4 1.11's DLPNO, with MP2's correction to the basis limit and ωB97M-V's solvation. The separate reactants are the cluster alone, and the etchant with its waters, each at 1 mol/L but for water, which is pure. Every method's barrier is along the path whose top is the lowest found by ωB97M-V, though it may start from a minimum beside that path, and every method's highest free energy is on that same path, which needn't be the lowest by the other methods. These calculations missed their check against measurements. ωB97M-V's barriers are 13 kJ/mol (17%) off on average for molecules in water, and order 49 of 53 clearly different pairs rightly, but its differences are about as far off as the measured ones are large. Against films' etch rates it's 27 kJ/mol (30%) off for Si, Ge and their compounds, and 44 (54%) too low for metals' oxides. It orders only 24 of 35 clear pairs of films rightly, and wrongly makes nitride faster than silica in dilute HF, and Ge slower than Si in H₂O₂.", {"for": ["OH⁻", "H₃O⁺ (hydrolysis)"], "about": "Water's own path also runs in such a bath, so a barrier above water's doesn't mean that this etchant slows the step."}, {"for": ["HF with H₃O⁺", "HCl"], "about": "The etchant's parts start together, and the cost of bringing them together from a dilute bath is left out."}], "members": [{"member": "water", "note": "Associative.", "ωB97M-V": 101.8, "PBE0-D3(BJ)": 97.1, "r²SCAN-D4": 89.9, "LC-ωPBE-D3(BJ)": 101.3, "ωB97M-V in C-PCM": 108.5}, {"member": "OH⁻", "note": "Associative.", "ωB97M-V": 41.0, "PBE0-D3(BJ)": 42.7, "r²SCAN-D4": 34.9, "LC-ωPBE-D3(BJ)": 45.2, "ωB97M-V in C-PCM": 35.6}, {"member": "H₃O⁺ (hydrolysis)", "note": "Associative. Its record lists a doubt.", "ωB97M-V": 28.1, "PBE0-D3(BJ)": 28.1, "r²SCAN-D4": 30.8, "LC-ωPBE-D3(BJ)": 29.6, "ωB97M-V in C-PCM": 42.5}, {"member": "HF", "note": "Associative.", "ωB97M-V": 66.1, "PBE0-D3(BJ)": 64.0, "r²SCAN-D4": 53.9, "LC-ωPBE-D3(BJ)": 64.7, "ωB97M-V in C-PCM": 70.9}, {"member": "F⁻", "note": "Associative. Its record lists a doubt.", "ωB97M-V": 83.5, "PBE0-D3(BJ)": 82.8, "r²SCAN-D4": 78.5, "LC-ωPBE-D3(BJ)": 89.4, "ωB97M-V in C-PCM": 93.5}, {"member": "HF₂⁻", "note": "Associative. Its record lists a doubt.", "ωB97M-V": 64.6, "PBE0-D3(BJ)": 64.1, "r²SCAN-D4": 61.4, "LC-ωPBE-D3(BJ)": 65.5, "ωB97M-V in C-PCM": 69.2}, {"member": "HF with H₃O⁺", "note": "Associative. Its zero leaves out the coming together of HF and H₃O⁺ from a dilute bath, whose free energy is +21 kJ/mol by ωB97M-V at 1 mol/L, from three waters round each. Its record lists a doubt.", "ωB97M-V": 10.9, "PBE0-D3(BJ)": 16.8, "r²SCAN-D4": 18.9, "LC-ωPBE-D3(BJ)": 14.3, "ωB97M-V in C-PCM": 28.0}, {"member": "H₃PO₄", "note": "Associative.", "ωB97M-V": 47.7, "PBE0-D3(BJ)": 46.3, "r²SCAN-D4": 43.9, "LC-ωPBE-D3(BJ)": 45.9, "ωB97M-V in C-PCM": 54.1}, {"member": "HCl", "note": "Associative. Its zero leaves out the coming together of Cl⁻ and H₃O⁺ from a dilute bath, whose free energy is +22 kJ/mol by ωB97M-V at 1 mol/L, from three waters round each.", "ωB97M-V": 23.8, "PBE0-D3(BJ)": 24.7, "r²SCAN-D4": 24.2, "LC-ωPBE-D3(BJ)": 23.4, "ωB97M-V in C-PCM": 25.0}, {"member": "H₂O₂, keeping its O–O bond", "note": "Associative.", "ωB97M-V": 98.6, "PBE0-D3(BJ)": 91.9, "r²SCAN-D4": 78.5, "LC-ωPBE-D3(BJ)": 97.9, "ωB97M-V in C-PCM": 104.2}], "agreement": {"margin": 4.0, "all methods": {"on_each_member's_sign": {"agree": 10, "disagree": 0}, "on_each_pair's_order": {"agree": 38, "disagree": 1, "too_close_to_tell": 6}}, "PBE0-D3(BJ) against ωB97M-V": {"on_each_member's_sign": {"agree": 10, "disagree": 0}, "on_each_pair's_order": {"agree": 41, "disagree": 0, "too_close_to_tell": 4}, "mean_difference": -0.76, "mean_absolute_difference_as_percent_of_the_mean_size": 4.3, "mean_absolute_difference_in_changes_between_members_as_percent_of_their_mean_size": 10.4}, "r²SCAN-D4 against ωB97M-V": {"on_each_member's_sign": {"agree": 10, "disagree": 0}, "on_each_pair's_order": {"agree": 42, "disagree": 0, "too_close_to_tell": 3}, "mean_difference": -5.12, "mean_absolute_difference_as_percent_of_the_mean_size": 13.0, "mean_absolute_difference_in_changes_between_members_as_percent_of_their_mean_size": 25.1}, "LC-ωPBE-D3(BJ) against ωB97M-V": {"on_each_member's_sign": {"agree": 10, "disagree": 0}, "on_each_pair's_order": {"agree": 42, "disagree": 0, "too_close_to_tell": 3}, "mean_difference": 1.11, "mean_absolute_difference_as_percent_of_the_mean_size": 3.7, "mean_absolute_difference_in_changes_between_members_as_percent_of_their_mean_size": 8.0}, "ωB97M-V in C-PCM against ωB97M-V": {"on_each_member's_sign": {"agree": 10, "disagree": 0}, "on_each_pair's_order": {"agree": 41, "disagree": 1, "too_close_to_tell": 3}, "mean_difference": 6.54, "mean_absolute_difference_as_percent_of_the_mean_size": 13.5, "mean_absolute_difference_in_changes_between_members_as_percent_of_their_mean_size": 19.2}}}, {"quantity": "the path's highest free energy above the separate reactants at 25 °C, in kJ/mol", "methods_and_checks": ["Each cluster is a free molecule, whose name gives the bond that breaks after a dash, or as atoms 1 and 2 of its SMILES, and one step's rate isn't a film's etch rate. The functionals' values are def2-TZVPD single points by PySCF 2.15.1, in SMD water unless another continuum is named, on B3LYP-D4's structures, which a learned potential proposed, and with B3LYP-D4's vibrations. Any CCSD(T) is Psi4 1.11's DLPNO, with MP2's correction to the basis limit and ωB97M-V's solvation. The separate reactants are the cluster alone, and the etchant with its waters, each at 1 mol/L but for water, which is pure. Every method's barrier is along the path whose top is the lowest found by ωB97M-V, though it may start from a minimum beside that path, and every method's highest free energy is on that same path, which needn't be the lowest by the other methods. These calculations missed their check against measurements. ωB97M-V's barriers are 13 kJ/mol (17%) off on average for molecules in water, and order 49 of 53 clearly different pairs rightly, but its differences are about as far off as the measured ones are large. Against films' etch rates it's 27 kJ/mol (30%) off for Si, Ge and their compounds, and 44 (54%) too low for metals' oxides. It orders only 24 of 35 clear pairs of films rightly, and wrongly makes nitride faster than silica in dilute HF, and Ge slower than Si in H₂O₂.", {"for": ["OH⁻", "H₃O⁺ (hydrolysis)"], "about": "Water's own path also runs in such a bath, so a barrier above water's doesn't mean that this etchant slows the step."}, {"for": ["HF with H₃O⁺", "HCl"], "about": "The etchant's parts start together, and the cost of bringing them together from a dilute bath is left out."}], "members": [{"member": "water", "ωB97M-V": 101.8, "PBE0-D3(BJ)": 97.1, "r²SCAN-D4": 89.9, "LC-ωPBE-D3(BJ)": 101.3, "ωB97M-V in C-PCM": 108.5}, {"member": "OH⁻", "ωB97M-V": 41.0, "PBE0-D3(BJ)": 42.7, "r²SCAN-D4": 34.9, "LC-ωPBE-D3(BJ)": 45.2, "ωB97M-V in C-PCM": 35.6}, {"member": "H₃O⁺ (hydrolysis)", "ωB97M-V": 28.1, "PBE0-D3(BJ)": 28.1, "r²SCAN-D4": 30.8, "LC-ωPBE-D3(BJ)": 29.6, "ωB97M-V in C-PCM": 42.5}, {"member": "HF", "ωB97M-V": 66.1, "PBE0-D3(BJ)": 64.0, "r²SCAN-D4": 53.9, "LC-ωPBE-D3(BJ)": 64.7, "ωB97M-V in C-PCM": 70.9}, {"member": "F⁻", "ωB97M-V": 83.5, "PBE0-D3(BJ)": 82.8, "r²SCAN-D4": 78.5, "LC-ωPBE-D3(BJ)": 89.4, "ωB97M-V in C-PCM": 93.5}, {"member": "HF₂⁻", "ωB97M-V": 64.6, "PBE0-D3(BJ)": 64.1, "r²SCAN-D4": 61.4, "LC-ωPBE-D3(BJ)": 65.5, "ωB97M-V in C-PCM": 69.2}, {"member": "HF with H₃O⁺", "ωB97M-V": 10.9, "PBE0-D3(BJ)": 16.8, "r²SCAN-D4": 18.9, "LC-ωPBE-D3(BJ)": 14.3, "ωB97M-V in C-PCM": 28.0}, {"member": "H₃PO₄", "ωB97M-V": 47.7, "PBE0-D3(BJ)": 46.3, "r²SCAN-D4": 43.9, "LC-ωPBE-D3(BJ)": 45.9, "ωB97M-V in C-PCM": 54.1}, {"member": "HCl", "ωB97M-V": 23.8, "PBE0-D3(BJ)": 24.7, "r²SCAN-D4": 24.2, "LC-ωPBE-D3(BJ)": 23.4, "ωB97M-V in C-PCM": 25.0}, {"member": "H₂O₂, keeping its O–O bond", "ωB97M-V": 98.6, "PBE0-D3(BJ)": 91.9, "r²SCAN-D4": 78.5, "LC-ωPBE-D3(BJ)": 97.9, "ωB97M-V in C-PCM": 104.2}], "agreement": {"margin": 4.0, "all methods": {"on_each_member's_sign": {"agree": 10, "disagree": 0}, "on_each_pair's_order": {"agree": 38, "disagree": 1, "too_close_to_tell": 6}}, "PBE0-D3(BJ) against ωB97M-V": {"on_each_member's_sign": {"agree": 10, "disagree": 0}, "on_each_pair's_order": {"agree": 41, "disagree": 0, "too_close_to_tell": 4}, "mean_difference": -0.76, "mean_absolute_difference_as_percent_of_the_mean_size": 4.3, "mean_absolute_difference_in_changes_between_members_as_percent_of_their_mean_size": 10.4}, "r²SCAN-D4 against ωB97M-V": {"on_each_member's_sign": {"agree": 10, "disagree": 0}, "on_each_pair's_order": {"agree": 42, "disagree": 0, "too_close_to_tell": 3}, "mean_difference": -5.12, "mean_absolute_difference_as_percent_of_the_mean_size": 13.0, "mean_absolute_difference_in_changes_between_members_as_percent_of_their_mean_size": 25.1}, "LC-ωPBE-D3(BJ) against ωB97M-V": {"on_each_member's_sign": {"agree": 10, "disagree": 0}, "on_each_pair's_order": {"agree": 42, "disagree": 0, "too_close_to_tell": 3}, "mean_difference": 1.11, "mean_absolute_difference_as_percent_of_the_mean_size": 3.7, "mean_absolute_difference_in_changes_between_members_as_percent_of_their_mean_size": 8.0}, "ωB97M-V in C-PCM against ωB97M-V": {"on_each_member's_sign": {"agree": 10, "disagree": 0}, "on_each_pair's_order": {"agree": 41, "disagree": 1, "too_close_to_tell": 3}, "mean_difference": 6.54, "mean_absolute_difference_as_percent_of_the_mean_size": 13.5, "mean_absolute_difference_in_changes_between_members_as_percent_of_their_mean_size": 19.2}}}, {"quantity": "the free energy of the whole reaction with the neutral reagent, between separate molecules with no explicit water at 25 °C, in kJ/mol", "methods_and_checks": ["Each cluster is a free molecule, whose name gives the bond that breaks after a dash, or as atoms 1 and 2 of its SMILES, and one step's rate isn't a film's etch rate. The functionals' values are def2-TZVPD single points by PySCF 2.15.1, in SMD water unless another continuum is named, on B3LYP-D4's structures, which a learned potential proposed, and with B3LYP-D4's vibrations. Any CCSD(T) is Psi4 1.11's DLPNO, with MP2's correction to the basis limit and ωB97M-V's solvation. The separate reactants are the cluster alone, and the etchant with its waters, each at 1 mol/L but for water, which is pure.", "Against eight measured equilibria, ωB97M-V's net reactions are 28 kJ/mol (109%) too favourable for the four in which HF replaces a borate's OH, and 6 (47%) off on average for the rest.", {"for": ["HF"], "about": "Against the NBS tables (Wagman et al., J. Phys. Chem. Ref. Data 11, Suppl. 2, 1982), ωB97M-V in SMD hydrates a lone HF 14 kJ/mol (43%) too weakly, and a water 4 kJ/mol (16%) too strongly, which by itself makes the side with HF too high."}], "members": [{"member": "HF", "ωB97M-V": -34.3, "PBE0-D3(BJ)": -31.3, "r²SCAN-D4": -33.8, "LC-ωPBE-D3(BJ)": -33.4, "CCSD(T)": -29.6, "ωB97M-V in C-PCM": -30.1}, {"member": "H₃PO₄", "ωB97M-V": -15.7, "PBE0-D3(BJ)": -14.7, "r²SCAN-D4": -10.6, "LC-ωPBE-D3(BJ)": -17.9, "CCSD(T)": -15.8, "ωB97M-V in C-PCM": -4.5}, {"member": "HCl", "ωB97M-V": -53.3, "PBE0-D3(BJ)": -57.2, "r²SCAN-D4": -51.5, "LC-ωPBE-D3(BJ)": -51.6, "CCSD(T)": -54.1, "ωB97M-V in C-PCM": -47.5}, {"member": "H₂O₂, keeping its O–O bond", "ωB97M-V": 6.1, "PBE0-D3(BJ)": 7.5, "r²SCAN-D4": 4.1, "LC-ωPBE-D3(BJ)": 8.2, "CCSD(T)": 4.1, "ωB97M-V in C-PCM": 7.2}], "agreement": {"margin": 4.0, "all methods": {"on_each_member's_sign": {"agree": 4, "disagree": 0}, "on_each_pair's_order": {"agree": 6, "disagree": 0}}, "PBE0-D3(BJ) against ωB97M-V": {"on_each_member's_sign": {"agree": 4, "disagree": 0}, "on_each_pair's_order": {"agree": 6, "disagree": 0}, "mean_difference": 0.375, "mean_absolute_difference_as_percent_of_the_mean_size": 8.5, "mean_absolute_difference_in_changes_between_members_as_percent_of_their_mean_size": 10.7}, "r²SCAN-D4 against ωB97M-V": {"on_each_member's_sign": {"agree": 4, "disagree": 0}, "on_each_pair's_order": {"agree": 6, "disagree": 0}, "mean_difference": 1.35, "mean_absolute_difference_as_percent_of_the_mean_size": 8.6, "mean_absolute_difference_in_changes_between_members_as_percent_of_their_mean_size": 11.5}, "LC-ωPBE-D3(BJ) against ωB97M-V": {"on_each_member's_sign": {"agree": 4, "disagree": 0}, "on_each_pair's_order": {"agree": 6, "disagree": 0}, "mean_difference": 0.625, "mean_absolute_difference_as_percent_of_the_mean_size": 6.3, "mean_absolute_difference_in_changes_between_members_as_percent_of_their_mean_size": 7.0}, "CCSD(T) against ωB97M-V": {"on_each_member's_sign": {"agree": 4, "disagree": 0}, "on_each_pair's_order": {"agree": 6, "disagree": 0}, "mean_difference": 0.45, "mean_absolute_difference_as_percent_of_the_mean_size": 6.9, "mean_absolute_difference_in_changes_between_members_as_percent_of_their_mean_size": 10.6}, "ωB97M-V in C-PCM against ωB97M-V": {"on_each_member's_sign": {"agree": 4, "disagree": 0}, "on_each_pair's_order": {"agree": 6, "disagree": 0}, "mean_difference": 5.57, "mean_absolute_difference_as_percent_of_the_mean_size": 20.4, "mean_absolute_difference_in_changes_between_members_as_percent_of_their_mean_size": 16.2}}}]}